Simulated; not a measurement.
{"formula": "La5Au3", "space_group": "P6_3/mcm", "property": "Mössbauer parameters", "of": {"nucleus": "197Au"}, "method": {"name": "r²SCAN", "program": "dft", "known_error": "Those of linear gold(I) were 11 to 38% too small, and those of square-planar gold(III) up to 1.9 mm/s off, most of all where the measured one is near zero."}, "notes": ["Spin–orbit coupling is left out, which can move the gradients at and beside Au. In our tests it moved some heavy elements' by next to nothing, and Bi's in Bi₂Se₃ by over half.", "The line was fitted to shifts from −1.47 to +2.45 mm/s, so one outside that range may be further off."], "values": {"sites": {"Au": {"isomer_shift_mm_per_s": null, "quadrupole_splitting_mm_per_s": -1.33, "Vzz_1e21_V_per_m2": -11.4, "asymmetry": 0.8, "Vzz_axis": "along c"}}}, "structure": {"cell": {"a": 8.886, "c": 7.053}, "sites": [["La", "4d", "1/3", "2/3", 0], ["La", "6g", 0.2442, 0, 0.25], ["Au", "6g", 0.6031, 0, 0.25]], "relaxed_in": "r²SCAN", "starting_structure": "a calculated one from the Alexandria database"}, "ground_state": {"method": "r²SCAN", "program": "dft", "energy_above_hull_meV_per_atom": 41, "magnetic_order": "none"}, "notes_on_the_results": {"notes": ["The parameters are for atoms at rest. Velocities are for the γ ray of 77.3 keV. The splitting has the sign of eQVzz, for the ground level's tabulated quadrupole moment Q of +547 mb (Stone, IAEA, INDC(NDS)-0833, 2021).", "At Au the isomer shift comes out as +7.18 mm/s.", "By Löwdin's projections in the DFT code, Au's d orbitals hold 9.54 electrons, and dxy + dx²−y² − (dxz + dyz)/2 − dz² is −0.06, with z along the axis of Vzz. These counts move charge from anions to cations, so they compare only between sites with like neighbours, and to about 0.03 electron. A positive imbalance makes Vzz more positive, but uneven p orbitals, which aren't counted, often outweigh it.", "The isomer shift is against a source in Pt, from the density at the nucleus by a straight line that is fitted to the measured shifts of 12 sites. It misses those by nearly a fifth of their range, so the shift isn't given as a value."]}, "run_times": {"this_property": ["r²SCAN single point with electric field gradients (16 atoms, 441 k-points): 82 s on 4 vCPUs (Intel Xeon).", "r²SCAN single point with electric field gradients on a coarser k-mesh as a check (16 atoms, 252 k-points): 36 s on 4 vCPUs (Intel Xeon).", "r²SCAN single point (16 atoms, 252 k-points): 59 s on 4 vCPUs (Intel Xeon).", "Together these used 12 vCPU-minutes."]}}